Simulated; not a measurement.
{"formula": "BaAu5", "space_group": "P6/mmm", "property": "orbital make-up of the electronic states", "method": {"name": "r²SCAN, with Löwdin's projections of the states", "program": "our DFT code", "known_error": "In our tests on 61 crystals, our DFT code and VASP agreed within 0.05 eV on a centre and 1 point on a share nine times in ten, but another choice of orbitals often changes a share by 10 to 60% of itself, and typically moves a centre by 0.1 eV, or by 0.3 for an early metal's d and 0.7 for a metal's p."}, "notes": ["Our DFT code projects the states on free atoms' orbitals, made orthogonal by Löwdin's method, and our own script averages over energy, so counts and shares are approximate.", "A shell's centre is the mean energy of the middle 80% of its filled states, over all its element's atoms, and its marks are the means around their 10% and 90% points. Its count includes its share of the bonds, so a formally empty shell has one too.", "Energies are from the Fermi level, and states are counted down to −12 eV, or −17 for Ba 5p. A shell may have gaps between its marks, so its centre is a mean and needn't be a level. Weight in a distant band can pull a mark far out, and the centre too.", "Densities of states are of both spins, and are converged to about 5%, except beside narrow peaks and in dips. Those at the Fermi level are averaged over about 0.1 eV, so beside a steep edge they take in its tail.", "The empty d shell of Ba is projected on for the shares, and not for the counts.", "The d shell of Ba is wide enough to take in part of the neighbours' states, so its weight at the Fermi level can be too high.", "These states are calculated without spin–orbit coupling, which would split Au 5d and Ba 5p."], "caution": "Some of these results are doubtful; see the notes after them.", "structure": {"cell": {"a": 5.829, "c": 4.537}, "sites": [["Ba", "1a", 0, 0, 0], ["Au", "2c", "1/3", "2/3", 0], ["Au", "3g", 0.5, 0, 0.5]], "relaxed_in": "r²SCAN", "starting_structure": "a measured one from the Crystallography Open Database"}, "values": {"filled_shells": {"Ba 5p": {"electrons_per_atom": 6.0, "centre_eV": -13.95, "lower_mark_eV": -14.0, "upper_mark_eV": -13.5}, "Au 5d": {"electrons_per_atom": 9.8, "centre_eV": -4.56, "lower_mark_eV": -6.3, "upper_mark_eV": -2.9}}, "states_at_the_fermi_level_per_eV_per_atom": 0.48, "mean_states_per_eV_per_atom_in_ranges_from_the_fermi_level": {"−1.5 to 0 eV": 0.25, "−0.3 to 0 eV": 0.38, "0 to 0.3 eV": 0.4, "0 to 1.5 eV": 0.44}, "shares_at_the_fermi_level_percent": {"Ba 5d": 29, "Au 5d": 22, "the rest": 50}, "states_at_the_fermi_level_per_eV_per_atom_of_its_element": {"Ba 5d": 0.83, "Au 5d": 0.13}}, "ground_state": {"method": "r²SCAN", "program": "our DFT code", "energy_above_hull_meV_per_atom": 0, "magnetic_order": "none"}, "notes_on_the_results": {"notes": ["Within 1.5 eV of the Fermi level the density of states, per eV and atom and averaged over about 0.1 eV, is highest (0.51) at +1.35 eV. Within 1.5 eV of the Fermi level it is lowest (0.17) at the lower end of that range.", "The rest of the states lies in shells that aren't named, such as most elements' outer s, or in no orbital, as between the atoms. At the Fermi level it is so large that the named shells are a poor description. Most metals' empty p shells aren't projected on, so their neighbours' counts and shares take in part of that weight."]}, "run_times": {"this_property": ["Our DFT code, r²SCAN single point with density of states, 2 runs (6 atoms, 392 k-points, 2,535-point k-mesh for the density of states): 19 to 30 s each on 4 vCPUs.", "Of these, the runs added for the analysis of the shells used 2.0 vCPU-minutes.", "Of these, the runs added for the analysis of the Fermi level used 76 vCPU-seconds."]}}